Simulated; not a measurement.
{"material": "amorphous Al₇₆Ta₂₄ oxide", "family": "amorphous high-κ oxides", "design": {"base": "Al", "second": "Ta", "second_percent": 24, "third": null, "third_percent": 0, "fourth": null, "fourth_percent": 0, "nitrogen": 0}, "nominal_atomic_percent": {"Al": 27.74, "O": 63.5, "Ta": 8.76}, "method": "One cell of this glass, which learned potentials quenched from the melt and DFT then relaxed. One cell's values scatter about the glass's. Springs kept the hot anions from pairing. So fast a quench leaves more disorder than a real glass has, and the composition may really crystallise or unmix. VASP then calculated the cells in r²SCAN+rVV10 at one k-point, without spin. A cell counts as relaxed if no force is over 0.15 eV/Å. A learned potential proposes how the ions follow a strain or a field, and directions in which it slides are pinned. That can leave one cell's modulus a fifth too high. The moduli are Voigt's averages, an upper bound. Neighbours are counted within 1.32 times the cation's usual distance to its three nearest anions, and their means are over the cations. The mean bond length averages each kind of bond's median. The formation energy is from the elements' crystals and molecules, whose runs had their own cutoff and k-meshes, with no correction. The electrons' responses are plain r²SCAN's. The spectrum is of independent electrons on a finer mesh, with the empty bands raised by HSE06's shift. Tauc's line is fitted where α is 30,000 to 200,000 per cm, and no gap is given where it ends well below the cells' lowest transitions. The index is at 633 nm, from ε∞ in a finite field, with that spectrum's dispersion.", "check_against_measurements": {"summary": "Against measurements on dense films and bulk glasses of oxides and oxynitrides, this method's mean error, and its root-mean-square error in a change, were: density 1% low and 5% (45 cases); Young's modulus 18% low and 21% (29 cases); index 1% high and 3% (34 cases); dielectric constant κ 3% low and 37% (76 cases); Tauc gap 13% low and 23% (31 cases, and 1 with no value). Over amorphous materials of all sorts, they were 1% high and 2% for 50 bond lengths, and 1% high and 13% for 53 coordination numbers. No formation energy or thermal conductivity was compared.", "properties": {"density": {"bar": "met", "least_change_taken_as_resolved": "12%"}, "Young's modulus": {"bar": "missed, with an error in a change of 21% (23% among films), against a bar of 11% and 64% for predicting no change", "least_change_taken_as_resolved": "26%"}, "refractive index": {"bar": "missed, with an error in a change of 4.1% among films, against a bar of 3.5% and 19% for predicting no change", "least_change_taken_as_resolved": "7%"}, "dielectric constant κ": {"bar": "missed, with an error in a change of 37% (45% among films), against a bar of 15% and 90% for predicting no change", "least_change_taken_as_resolved": "57%"}, "Tauc gap": {"bar": "missed, with an error in a change of 23%, against a bar of 9% and 39% for predicting no change", "least_change_taken_as_resolved": "26%"}, "mean bond length": {"bar": "missed, with an error in a change of 2.7% among films, against a bar of 2% and 22% for predicting no change", "least_change_taken_as_resolved": "4%"}, "mean coordination number": {"bar": "missed, with an error in a change of 13% (15% among films), against a bar of 10% and 69% for predicting no change", "least_change_taken_as_resolved": "17%"}}}, "atoms_in_the_cell": {"Al": 27, "O": 63, "Ta": 9}, "density_g_per_cm3": 4.67, "youngs_modulus_gpa": 118.359, "mean_coordination": 4.667, "mean_bond_length_angstrom": 1.822, "formation_energy_ev_per_atom": -3.13, "static_dielectric_constant": 10.029, "refractive_index": 1.79, "tauc_gap_ev": 5.248, "bulk_modulus_gpa": 102.206, "shear_modulus_gpa": 45.279, "electronic_dielectric_constant": 3.127, "hse06_gap_between_levels_at_gamma_ev": 4.955, "failures": [], "structure_from_the_learned_potential": {"cubic_cell_side_angstrom": 10.625, "positions_angstrom": {"Al": [[10.031, 7.62, 4.84], [5.391, 8.319, 5.979], [2.07, 2.101, 0.961], [7.461, 2.282, 4.253], [4.496, 8.883, 1.483], [3.668, 6.065, 2.033], [1.089, 4.616, 10.573], [6.374, 7.694, 3.008], [1.67, 3.805, 5.112], [8.173, 8.466, 6.974], [6.24, 2.976, 6.69], [6.278, 5.205, 5.161], [10.588, 2.719, 3.287], [0.143, 7.192, 10.509], [1.641, 8.545, 2.736], [8.347, 5.984, 2.699], [5.865, 6.274, 7.588], [10.538, 9.765, 8.673], [8.33, 5.803, 8.995], [0.734, 1.087, 6.092], [8.783, 10.218, 4.344], [7.917, 8.152, 0.347], [2.847, 0.248, 3.504], [7.795, 0.459, 9.975], [5.867, 10.31, 3.624], [8.756, 0.957, 7.002], [0.704, 5.808, 2.762]], "O": [[3.165, 3.743, 8.722], [7.297, 0.524, 4.13], [9.256, 10.194, 2.686], [8.094, 1.708, 0.607], [8.281, 1.599, 8.684], [0.384, 1.873, 1.706], [9.696, 0.454, 5.534], [9.825, 6.32, 3.594], [9.66, 5.002, 8.054], [2.422, 3.798, 0.671], [1.31, 10.387, 2.522], [5.442, 5.421, 9.043], [2.189, 6.75, 2.699], [0.288, 5.726, 1.063], [5.07, 2.214, 7.664], [0.484, 8.468, 1.19], [3.021, 1.839, 2.471], [6.558, 9.212, 6.975], [4.297, 4.539, 2.631], [0.146, 3.253, 9.98], [9.955, 7.197, 6.564], [0.819, 8.349, 4.264], [8.963, 6.876, 10.264], [4.931, 7.245, 2.125], [7.615, 2.059, 6.151], [0.194, 0.169, 10.075], [8.656, 9.726, 0.138], [2.121, 1.931, 7.046], [4.578, 0.835, 3.988], [0.985, 4.252, 3.446], [7.94, 4.137, 9.673], [10.192, 2.153, 7.288], [8.616, 8.632, 5.131], [1.293, 5.046, 6.318], [6.447, 8.088, 10.052], [2.047, 7.668, 7.033], [0.779, 2.318, 4.809], [3.326, 9.286, 2.725], [0.906, 10.28, 7.313], [2.078, 0.084, 5.156], [3.677, 10.333, 7.926], [6.171, 0.108, 9.499], [3.495, 6.036, 0.296], [5.429, 3.364, 0.227], [3.975, 9.081, 10.47], [8.143, 4.667, 1.628], [3.366, 3.415, 4.879], [5.988, 9.591, 2.026], [6.108, 8.716, 4.376], [2.815, 1.422, 10.13], [5.973, 3.412, 4.847], [6.327, 2.604, 2.615], [3.883, 8.967, 5.431], [7.825, 7.523, 1.991], [7.571, 6.91, 7.823], [8.946, 9.879, 7.831], [5.388, 6.523, 5.841], [8.911, 2.911, 3.584], [1.136, 5.888, 9.366], [0.259, 8.091, 8.971], [6.658, 4.676, 6.849], [6.984, 6.036, 3.806], [4.769, 7.748, 7.828]], "Ta": [[4.409, 2.871, 3.456], [4.186, 4.548, 10.044], [0.762, 6.395, 7.515], [9.484, 3.187, 8.707], [10.461, 10.455, 1.302], [3.36, 1.78, 8.345], [7.175, 3.244, 0.973], [5.24, 9.146, 9.096], [2.578, 9.457, 6.605]]}}, "structure_relaxed_by_dft": {"cubic_cell_side_angstrom": 10.616, "positions_angstrom": {"Al": [[10.028, 7.621, 4.845], [5.378, 8.307, 5.977], [2.075, 2.096, 0.961], [7.461, 2.285, 4.245], [4.5, 8.88, 1.474], [3.67, 6.068, 2.028], [1.086, 4.609, 10.567], [6.377, 7.696, 3.015], [1.672, 3.812, 5.102], [8.169, 8.451, 6.963], [6.253, 2.969, 6.695], [6.275, 5.195, 5.162], [10.587, 2.723, 3.277], [0.136, 7.181, 10.505], [1.64, 8.548, 2.73], [8.346, 5.986, 2.711], [5.852, 6.26, 7.587], [10.531, 9.748, 8.655], [8.3, 5.795, 9.0], [0.737, 1.089, 6.082], [8.772, 10.209, 4.335], [7.905, 8.146, 0.356], [2.842, 0.251, 3.493], [7.788, 0.464, 9.966], [5.86, 10.304, 3.629], [8.756, 0.954, 6.994], [0.705, 5.809, 2.759]], "O": [[3.162, 3.735, 8.717], [7.289, 0.528, 4.134], [9.241, 10.178, 2.679], [8.121, 1.69, 0.615], [8.268, 1.598, 8.672], [0.387, 1.879, 1.698], [9.692, 0.453, 5.519], [9.826, 6.32, 3.604], [9.645, 5.016, 8.057], [2.422, 3.791, 0.67], [1.3, 10.383, 2.52], [5.438, 5.404, 9.045], [2.186, 6.753, 2.683], [0.276, 5.716, 1.064], [5.075, 2.203, 7.653], [0.478, 8.458, 1.19], [3.013, 1.847, 2.476], [6.546, 9.202, 6.982], [4.288, 4.529, 2.604], [0.155, 3.247, 9.961], [9.926, 7.211, 6.572], [0.836, 8.342, 4.278], [8.947, 6.869, 10.26], [4.936, 7.243, 2.128], [7.627, 2.063, 6.14], [0.193, 0.17, 10.053], [8.646, 9.716, 0.129], [2.128, 1.927, 7.036], [4.569, 0.834, 3.99], [0.992, 4.252, 3.434], [7.935, 4.119, 9.67], [10.196, 2.145, 7.277], [8.604, 8.626, 5.12], [1.274, 5.045, 6.308], [6.432, 8.07, 10.061], [2.041, 7.654, 7.028], [0.78, 2.325, 4.802], [3.323, 9.287, 2.706], [0.906, 10.273, 7.301], [2.072, 0.097, 5.141], [3.678, 10.321, 7.912], [6.166, 0.109, 9.492], [3.489, 6.04, 0.29], [5.442, 3.35, 0.236], [3.965, 9.08, 10.458], [8.112, 4.687, 1.624], [3.372, 3.438, 4.885], [5.989, 9.587, 2.03], [6.102, 8.713, 4.381], [2.822, 1.414, 10.128], [5.975, 3.404, 4.851], [6.326, 2.592, 2.625], [3.872, 8.951, 5.406], [7.828, 7.524, 2.002], [7.557, 6.907, 7.822], [8.941, 9.87, 7.819], [5.376, 6.508, 5.836], [8.904, 2.914, 3.554], [1.142, 5.878, 9.366], [0.243, 8.072, 8.963], [6.655, 4.671, 6.85], [6.98, 6.035, 3.814], [4.763, 7.734, 7.814]], "Ta": [[4.41, 2.868, 3.459], [4.177, 4.532, 10.054], [0.746, 6.392, 7.521], [9.477, 3.188, 8.69], [10.444, 10.454, 1.291], [3.368, 1.766, 8.338], [7.187, 3.23, 0.983], [5.238, 9.134, 9.082], [2.57, 9.445, 6.581]]}}, "run_times": ["melt and quench on the learned potential PET-MAD-S 1.6 (with VASP's single points, to correct its pressure), 6 runs (98 to 99 atoms): 3,350 to 7,454 s each on 4 vCPUs (AMD EPYC, Intel Xeon).", "r²SCAN+rVV10 relaxation in VASP, 6 runs (98 to 99 atoms): 187 to 640 s each on 16 vCPUs (AMD EPYC, Intel Xeon).", "r²SCAN response to a field in VASP, 4 runs (98 to 99 atoms): 814 to 1,729 s each on 16 vCPUs (AMD EPYC, Intel Xeon).", "r²SCAN+rVV10 force constants in VASP, 4 runs (98 to 99 atoms): 382 to 727 s each on 16 vCPUs (AMD EPYC, Intel Xeon).", "r²SCAN+rVV10 elastic constants in VASP, 6 runs (98 to 99 atoms): 546 to 1,027 s each on 16 vCPUs (AMD EPYC, Intel Xeon).", "HSE06 levels in VASP, 4 runs (98 to 99 atoms): 101 to 215 s each on 16 vCPUs (Intel Xeon).", "r²SCAN optical spectrum in VASP, 4 runs (98 to 99 atoms): 309 to 785 s each on 16 vCPUs (AMD EPYC, Intel Xeon)."]}